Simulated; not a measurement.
{"formula": "BaSnS3", "space_group": "C2/c", "property": "band gap", "method": {"name": "HSE06, without phonons or spin–orbit coupling, but for the values that name the coupling", "program": "dft", "known_error": "In our tests on 150 semiconductors to which it gave 1 to 4 eV, HSE06 missed the measured gap by 0.3 eV on average, and was up to about 1 eV too narrow in ionic ones."}, "notes": ["HSE06's band edges were sought on its k-mesh, at points where the ground state's bands lie at or near their edges, and where its own levels pointed to a narrower gap. So a place that symmetry doesn't fix is usually taken from those bands, and is only rough.", "The change that spin–orbit coupling makes to the gap is from HSE06 made self-consistent with it.", "Coordinates of k are in the reciprocal axes of the conventional cell."], "caution": "The crystal's structure or ground state is in some doubt; see the notes after the results.", "values": {"band_gap_eV": 1.72, "gap_type": "indirect", "valence_top_at": "Γ", "conduction_bottom_at": "near k = (0.54, 0, 0)", "least_direct_gap_eV": 2.04, "least_direct_gap_at": "zone-boundary point k = (0.5, 0.5, 0)", "band_gap_with_spin_orbit_eV": 1.72, "least_direct_gap_with_spin_orbit_eV": 2.05}, "structure": {"cell": {"a": 6.785, "b": 11.913, "c": 6.452, "beta": 100.75}, "sites": [["Ba", "4e", 0, 0.3254, 0.25], ["Sn", "4a", 0, 0, 0], ["S", "4e", 0, 0.8316, 0.25], ["S", "8f", 0.2407, 0.4179, 0.6836]], "relaxed_in": "r²SCAN+rVV10", "starting_structure": "a calculated one from the Open Quantum Materials Database"}, "ground_state": {"method": "r²SCAN+rVV10", "program": "dft", "energy_above_hull_meV_per_atom": 60, "band_gap_eV": 1.2, "band_gap_with_spin_orbit_eV": 1.21, "magnetic_order": "none"}, "notes_on_the_results": {"notes": ["The remaining notes are on the crystal's structure and ground state.", "The crystal lies 60 meV per atom above another structure of this formula, one from the Materials Project in space group Pnma."]}, "run_times": {"this_property": ["HSE06 single point with band energies, 2 runs (10 atoms, bands at 2 k-points): 14 s (3×3×3 k-mesh) and 19 s (64 k-points) on 16 vCPUs (AMD EPYC).", "HSE06+SOC single point with band energies (10 atoms, 3×3×3 k-mesh, bands at 2 k-points): 78 s on 16 vCPUs (AMD EPYC).", "Together these used 30 vCPU-minutes."]}}